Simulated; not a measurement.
{"material": "amorphous Hf₈₅W₁₅ oxide", "family": "optical oxide films and glasses", "design": {"base": "Hf", "second": "W", "second_percent": 15, "third": null, "third_percent": 0, "fourth": null, "fourth_percent": 0}, "nominal_atomic_percent": {"Hf": 26.98, "O": 68.25, "W": 4.76}, "method": "The learned potential PET-MAD-S 1.6 cooled 6 melts of about 100 atoms (starting temperature 4100 to 4500 K) at 89 to 99 K/ps, with its pressure corrected to DFT's, to 45% of their starting temperature, and then to 300 K in a few ps. r²SCAN+rVV10 then relaxed each glass's atoms and volume at 0 K. Springs kept the hot anions from pairing. So fast a quench leaves more disorder than a real glass has, and the composition may really crystallise or unmix. VASP then calculated the cells in r²SCAN+rVV10 at one k-point, without spin. A cell counts as relaxed if no force is over 0.15 eV/Å. A learned potential proposes how the ions follow a strain or a field, and directions in which it slides are pinned. That can leave one cell's modulus a fifth too high. The moduli are Voigt's averages, an upper bound. Neighbours are counted within 1.32 times the cation's usual distance to its three nearest anions, and their means are over the cations. The mean bond length averages each kind of bond's median. The formation energy is from the elements' crystals and molecules, whose runs had their own cutoff and k-meshes, with no correction. The electrons' responses are plain r²SCAN's. The spectrum is of independent electrons on a finer mesh, with the empty bands raised by HSE06's shift. Tauc's line is fitted where α is 30,000 to 200,000 per cm, and no gap is given where it ends well below the cells' lowest transitions. The index is at 633 nm, from ε∞ in a finite field, with that spectrum's dispersion.", "check_against_measurements": {"summary": "Against measurements on dense films and bulk glasses of oxides and oxynitrides, this method's mean error, and its root-mean-square error in a change, were: density 1% low and 5% (45 cases); Young's modulus 18% low and 21% (29 cases); index 1% high and 3% (34 cases); dielectric constant κ 3% low and 37% (76 cases); Tauc gap 13% low and 23% (31 cases, and 1 with no value). Over amorphous materials of all sorts, they were 1% high and 2% for 50 bond lengths, and 1% high and 13% for 53 coordination numbers. No formation energy or thermal conductivity was compared.", "properties": {"density": {"bar": "met", "least_change_taken_as_resolved": "12%"}, "Young's modulus": {"bar": "missed, with an error in a change of 21% (23% among films), against a bar of 11% and 64% for predicting no change", "least_change_taken_as_resolved": "26%"}, "refractive index": {"bar": "missed, with an error in a change of 4.1% among films, against a bar of 3.5% and 19% for predicting no change", "least_change_taken_as_resolved": "7%"}, "dielectric constant κ": {"bar": "missed, with an error in a change of 37% (45% among films), against a bar of 15% and 90% for predicting no change", "least_change_taken_as_resolved": "57%"}, "Tauc gap": {"bar": "missed, with an error in a change of 23%, against a bar of 9% and 39% for predicting no change", "least_change_taken_as_resolved": "26%"}, "mean bond length": {"bar": "missed, with an error in a change of 2.7% among films, against a bar of 2% and 22% for predicting no change", "least_change_taken_as_resolved": "4%"}, "mean coordination number": {"bar": "missed, with an error in a change of 13% (15% among films), against a bar of 10% and 69% for predicting no change", "least_change_taken_as_resolved": "17%"}}}, "density_g_per_cm3": {"mean": 8.77, "standard_error": 0.133, "cells": 6}, "youngs_modulus_gpa": {"mean": 119.08, "standard_error": 5.575, "cells": 6}, "refractive_index": {"mean": 2.09, "standard_error": 0.021, "cells": 4}, "static_dielectric_constant": {"mean": 17.683, "standard_error": 0.803, "cells": 4}, "tauc_gap_ev": {"mean": 4.157, "standard_error": 0.125, "cells": 4}, "mean_coordination": {"mean": 6.183, "standard_error": 0.074, "cells": 6}, "mean_bond_length_angstrom": {"mean": 2.069, "standard_error": 0.004, "cells": 6}, "formation_energy_ev_per_atom": {"mean": -3.423, "standard_error": 0.013, "cells": 6}, "reuss_lower_bound_on_youngs_modulus_gpa": 104.644, "neighbours": {"Hf": {"O": {"number": 6.302, "median_distance_angstrom": 2.101}}, "O": {"Hf": {"number": 2.484, "median_distance_angstrom": 2.101}, "W": {"number": 0.389, "median_distance_angstrom": 1.865}}, "W": {"O": {"number": 5.517, "median_distance_angstrom": 1.865}}}, "spectrum": {"note": "Near and below the gap it includes the defect states that so fast a quench leaves.", "photon_energy_ev": [3.2, 3.7, 4.2, 4.7, 5.2, 5.7, 6.2, 6.7, 7.2], "epsilon_2": [0.0, 0.007, 0.039, 0.302, 0.927, 1.722, 2.315, 2.958, 3.838]}, "notes_on_the_results": {"remarks": ["HSE06's highest filled and lowest empty levels at Γ, which may be a defect's, lie 4.05, 4.52, 3.65, 4.22 eV apart in the cells. It puts the six levels on each side of the gap 1.07 eV further apart, on average, than r²SCAN does.", "Tauc's line is fitted to the cells' mean r²SCAN spectrum of independent electrons, raised by that much, where α is 30,000 to 200,000 cm⁻¹. α first reaches 10,000 cm⁻¹ at 4.35 eV and 100,000 cm⁻¹ at 5.25 eV.", "The cells' own indices are 2.055, 2.052, 2.124, 2.127, and those cells' mean density is 8.819 g/cm³."]}, "run_times": ["melt and quench on the learned potential PET-MAD-S 1.6 (with VASP's single points, to correct its pressure), 6 runs (97 to 101 atoms): 4,442 to 6,595 s each on 4 vCPUs (AMD EPYC, Intel Xeon).", "r²SCAN+rVV10 relaxation in VASP, 6 runs (97 to 101 atoms): 646 to 2,036 s each on 16 vCPUs (AMD EPYC, Intel Xeon).", "r²SCAN response to a field in VASP, 4 runs (97 to 101 atoms): 2,336 to 4,129 s each on 16 vCPUs (AMD EPYC, Intel Xeon).", "r²SCAN+rVV10 force constants in VASP, 4 runs (97 to 101 atoms): 728 to 1,159 s each on 16 vCPUs (AMD EPYC, Intel Xeon).", "r²SCAN+rVV10 elastic constants in VASP, 6 runs (97 to 101 atoms): 962 to 2,688 s each on 16 vCPUs (AMD EPYC, Intel Xeon).", "HSE06 levels in VASP, 4 runs (97 to 101 atoms): 295 to 502 s each on 16 vCPUs (AMD EPYC).", "r²SCAN optical spectrum in VASP, 4 runs (97 to 101 atoms): 484 to 925 s each on 16 vCPUs (AMD EPYC, Intel Xeon)."]}